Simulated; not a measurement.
{"formula": "In2AlN3", "space_group": "Cmc2_1", "property": "point defect", "of": {"defect": "C on N's site", "site": ["N", "8b", 0.1512, 0.1817, 0.601]}, "method": {"name": "HSE06 supercell at one k-point, with the atoms held where r²SCAN left them after a search in PBEsol, and corrected for its size", "program": "VASP 6.6.1, with our DFT code for the band gap and the permittivities, and pydefect 0.10.1 for the correction", "known_error": "Only two deep acceptors' levels were checked, which were 0.06 and 0.13 eV deeper than measured."}, "notes": ["VASP then ran HSE06 on six of the defect's structures and on the perfect cell, with the atoms held. Those are the states that were stable in r²SCAN or might become so, and the hybrid hasn't tested any other charge. The valence-band top is the perfect cell's highest level, moved by r²SCAN's step from its k-point to the true top, and the gap of 2.1 eV is HSE06's by our DFT code.", "Each charge's spin was chosen at a k-point that splits degenerate levels, and in PBEsol unless another came close there, so a higher one may be the true one. Only the nearest neighbours are listed, so longer bonds may be left out.", "The remaining notes are on the crystal's structure and ground state.", "The gap in r²SCAN is typically 20 to 30% too narrow, by our tests."], "caution": "Some of these results are doubtful; see the notes after them.", "values": {"host_band_gap_eV": 2.06, "stable_charges": [3, 1, 0, -1], "further_charges_may_be_stable": true, "transition_levels": [{"charges": "+3/+1", "above_valence_band_eV": 0.39, "below_conduction_band_eV": 1.67}, {"charges": "+1/0", "above_valence_band_eV": 0.39, "below_conduction_band_eV": 1.67}, {"charges": "0/-1", "above_valence_band_eV": 1.1, "below_conduction_band_eV": 0.96}]}, "structure": {"cell": {"a": 10.206, "b": 5.874, "c": 5.442}, "sites": [["In", "8b", 0.1619, 0.1736, 0], ["Al", "4a", 0, 0.341, 0.4976], ["N", "4a", 0, 0.3681, 0.1487], ["N", "8b", 0.1512, 0.1817, 0.601]], "relaxed_in": "r²SCAN", "starting_structure": "a calculated one from the Alexandria database"}, "ground_state": {"method": "r²SCAN", "program": "our DFT code", "energy_above_hull_meV_per_atom": 12, "magnetic_order": "none"}, "notes_on_the_results": {"notes": ["Charges from +3 to −1 were calculated, in a supercell of 72 atoms whose images lie 10.2 Å apart. There, at one mean-value k-point, away from Γ, VASP relaxed 18 defect structures with PBEsol, and then, with r²SCAN, the best at each charge that the defect held. A relaxation stops, often at its first step in the second functional, once it is predicted to gain under 4 meV more in the first or 8 meV in the second, and that gain is counted. One that runs out of steps may have up to 50 meV left. The size correction (after Kumagai and Oba) uses a static permittivity of 10.5 to 12.1 by axis. Of two sites it is on the one that is lowest at a charge of −1, by 0.36 eV in PBEsol. Its other charges were started only there, and on another site its levels may differ.", "As the Fermi level rises through the gap, the defect's charge goes from +3 to +1, then 0, then −1. (+3/+1) lies 0.39 eV above the valence-band top and 1.67 eV below the conduction-band bottom. It takes more than one electron at once, but there the charge +2 lies 0.08 eV higher, so near that a negative U isn't shown. (+1/0) lies 0.39 eV above the valence-band top and 1.67 eV below the conduction-band bottom. (0/−1) lies 1.10 eV above the valence-band top and 0.96 eV below the conduction-band bottom.", "Counting from the valence-band top, the study from r²SCAN's energies, in the same gap, has (+3/+1) at 0.24 eV; (+1/0) at 0.61 eV; (0/−1) at 1.24 eV.", "At a charge of −1, it has 1 Al at 1.93 Å and 3 In at 2.14 Å, where N had 1 Al at 1.89 Å and 3 In at 2.17 Å. At a charge of 0, with one unpaired electron and 44% of the atoms' spin on one C, it has 1 Al at 1.98 Å and 3 In at 2.16 to 2.27 Å, where N had 1 Al at 1.89 Å and 3 In at 2.17 Å. At a charge of +1, with two unpaired electrons and 42% of the atoms' spin on one C, it has 1 Al at 2.03 Å and 3 In at 2.17 to 2.30 Å, where N had 1 Al at 1.89 Å and 3 In at 2.17 Å. At a charge of +3, it has 1 N at 1.35 Å, 1 Al at 2.03 Å and 1 In at 2.25 Å, where N had 1 Al at 1.89 Å and 3 In at 2.17 Å (of which 2 In are now 2.45 to 3.58 Å away), and lies 1.2 Å off the site, and one N atom has moved 0.7 Å towards the defect's site.", "At a charge of +3, HSE06 leaves a force of 0.9 eV/Å, net of any in the perfect cell, on an atom, so that state might gain up to some tenths of an eV by relaxing."]}, "run_times": {"this_property": ["Our DFT code, r²SCAN single point (12 atoms, 72 k-points): 8 s on 4 vCPUs (Intel Xeon Platinum 8259CL).", "Our DFT code, HSE06 single point with band energies (12 atoms, 90 k-points, bands at 1 k-point): 50 s on 16 vCPUs (AMD EPYC).", "Our DFT code, r²SCAN single point with band energies (12 atoms, 150 k-points, bands at 4 k-points): 12 s on 4 vCPUs (AMD EPYC).", "Our DFT code, r²SCAN DFPT Γ-point phonons, permittivity and Born charges with their ground state (12 atoms, 144 k-points, 576-point k-mesh for the density and further k-points of its own for the field's response): 8.1 min on 4 vCPUs (Intel Xeon 6975P-C).", "pydefect, finite-size charge corrections, 29 runs: 2 to 3 s each on 4 vCPUs, summing to 61 s.", "Its runs, timed or not, include those on the perfect crystal, and the semilocal search for the defect's structures."]}}